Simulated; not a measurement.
{"material": "amorphous SiO₂/largely crystalline HfO₂ with an oxide layer of 75% Sm and 25% Zr", "family": "dipole layers between amorphous silica and largely crystalline hafnia", "design": {"dopant": "Zr", "codopant": "Sm", "share": 75}, "added_cations_1e14_per_cm2": {"Sm": 5.44, "Zr": 1.81}, "method": "Learned potentials made this structure. NEP89 quenched the two films, and PET-MAD relaxed them, and then, with every mass set to 25 u, melted the middle of the stack at 5000 K, held it at 3200 K for 4.5 ps, cooled it to 1400 K in 9 ps and then to 100 K, and relaxed it. r²SCAN in our DFT code at 500 eV (PAW, Γ point, dipole correction) then relaxed it for up to 12 steps, towards 0.12 eV/Å. Atoms tagged 0 stayed where the potentials put them, and those tagged 2 moved as one body. The undoped stacks' and crystalline oxides' values were calculated beforehand in our DFT code, with the same PAW files. A threshold shift is the vacuum step of a blank, which is the same stack with a layer of HfO₂, less this stack's. The learned potential is poor for open 4f shells, so it melted Y in place of Sm, and only the DFT relaxation tells the two apart. There Sm is trivalent, with its 4f electrons held in the core, so their levels are left out of the gap.", "check_against_measurements": "This method missed its check: for six elements, differences between mean shifts were 0.32 V off, where 0.25 was allowed and predicting no change gives 0.44. That supports a large change's direction, and not its size. The other quantities are unchecked. No measured shift was compared for Sm. No measured shift was compared for Zr.", "limits": "There is no silicon channel, gate metal or fixed charge, and the layer was put at the interface by hand. The potentials have no explicit long-range electrostatics. PET-MAD's energies favour large dipoles more than r²SCAN's do, so it probably exaggerates differences between layers. The slab's free faces can set its gap. The melt's height is fixed by an assumed volume for each oxide, which the added thickness mostly repeats.", "note": "This is one small glass. Its step scatters from glass to glass by 0.6 to 1.2 V, depending on the layer, so only the mean of many is a prediction. A state's shares are as our DFT code divides it among the atoms, and another division would give other shares.", "caution": "Some of these results are doubtful; see the notes after them.", "zero_of_the_shifts": "The blank only adds HfO₂ to HfO₂, which should shift nothing, yet its vacuum step lies 0.26 ± 0.05 V from that of the stack with no layer, for an unknown cause. So the zero of these shifts is unsure by about that much, and those from the blank were mostly more negative than the measured ones.", "threshold_shift_of_all_cells_V": {"mean": -0.406, "standard_error": 0.067, "cells": 128, "mean_from_the_stack_with_no_layer": -0.142}, "r2SCAN": {"vacuum_step_hafnia_less_silica_eV": -0.623, "slab_gap_eV": 4.187, "highest_filled_state_shares": {"O": 0.95, "Si": 0.0, "Hf": 0.05, "Sm": 0.0, "Zr": 0.0}, "lowest_empty_state_shares": {"O": 0.56, "Si": 0.03, "Hf": 0.18, "Sm": 0.18, "Zr": 0.05}, "threshold_shift_V": -0.839, "largest_force_left_eV_per_angstrom": 0.068, "dopants": {"Sm": {"effective_coordination_number": 5.08, "oxygen_bond_angstrom": 2.327, "share_of_its_oxygens_on_Si": 0.38, "share_of_its_oxygens_on_Hf": 0.72}, "Zr": {"effective_coordination_number": 4.82, "oxygen_bond_angstrom": 2.054, "share_of_its_oxygens_on_Si": 0.3, "share_of_its_oxygens_on_Hf": 0.6}}, "Si_O_Si_bridges": 42, "oxygens_on_one_Si": 12, "O_O_bonds": 0}, "structure_from_the_learned_potentials": {"cell_angstrom": [10.5, 10.5, 29.0], "elements": "O Si O O O O O O O O O O O Si Si Si O O Si Si O O O O Si Si O Si Si O Si O Si O O O O Si O Si Si O O O Si O O O O O Si O O O O O O O Si O Si O Si O O Si Si Si Si O O O Hf O O Hf Hf O O O O O O O O O O O O Hf O O O Hf O Hf O O O O O O Hf O Hf O O Hf Hf Hf O O Hf O O O Hf Hf O O O O Hf O Hf Hf O Hf O Hf O Hf O O Hf Hf O O O Hf O O O Hf O O Sm O Sm O Zr O O O O O O Sm Sm Sm Zr O O Sm O", "tags": "011001110001000011001101111100011001001110000010100101100001111000110011111211222221112122211112112122211122112122221122112121221122211222111212111111111111111111111", "positions_angstrom": [[9.02, 7.674, 5.936], [8.273, 8.105, 12.057], [2.994, 7.045, 10.708], [6.569, 7.898, 8.546], [5.704, 0.952, 7.587], [3.281, 8.973, 12.39], [6.713, 7.674, 12.103], [2.532, 1.927, 9.375], [7.184, 9.766, 5.998], [5.627, 4.313, 5.37], [6.888, 3.154, 7.254], [1.202, 3.428, 11.232], [9.786, 10.264, 5.895], [10.114, 6.482, 6.274], [3.222, 9.884, 6.216], [6.782, 3.162, 5.626], [9.113, 7.022, 12.941], [10.028, 4.66, 12.636], [4.653, 4.762, 6.635], [9.652, 3.538, 5.91], [5.605, 6.111, 10.219], [0.732, 6.025, 10.491], [3.261, 10.345, 7.768], [5.822, 2.282, 9.659], [5.837, 6.354, 11.797], [2.141, 6.204, 9.644], [2.174, 9.997, 10.17], [9.364, 5.652, 13.805], [9.175, 4.836, 8.532], [6.327, 1.685, 5.136], [5.993, 0.391, 6.063], [6.936, 10.212, 9.794], [3.091, 10.334, 11.518], [0.166, 2.249, 5.769], [3.303, 5.57, 6.211], [10.302, 5.645, 15.134], [5.41, 5.811, 7.601], [2.508, 6.942, 6.628], [4.587, 0.301, 10.978], [5.598, 2.562, 15.486], [7.699, 8.892, 9.228], [2.224, 7.022, 8.22], [3.272, 8.268, 6.135], [9.987, 6.098, 7.866], [8.67, 9.215, 6.426], [1.891, 0.118, 5.594], [8.554, 8.187, 10.437], [4.352, 3.371, 7.472], [6.827, 1.432, 11.805], [10.084, 5.055, 5.463], [0.534, 0.724, 6.298], [9.552, 4.225, 9.981], [1.067, 7.062, 5.916], [2.383, 0.936, 12.432], [7.998, 5.13, 14.548], [8.748, 9.251, 8.048], [8.274, 3.358, 5.054], [9.363, 3.619, 7.493], [5.638, 2.512, 8.06], [3.773, 3.332, 11.367], [6.041, 0.848, 10.507], [4.515, 6.633, 12.695], [0.105, 4.666, 11.11], [4.597, 10.316, 5.496], [0.81, 0.624, 7.927], [6.348, 6.304, 8.801], [2.609, 3.27, 10.288], [3.085, 7.356, 12.309], [2.168, 0.381, 8.817], [7.698, 5.417, 8.796], [8.455, 9.552, 12.702], [2.591, 4.647, 9.378], [5.568, 5.858, 18.736], [1.656, 10.159, 18.795], [8.856, 7.286, 17.908], [1.998, 0.808, 23.513], [1.803, 1.269, 19.996], [3.824, 8.774, 20.338], [3.747, 7.207, 23.945], [3.747, 10.014, 23.885], [7.246, 10.016, 23.893], [7.249, 1.957, 23.944], [3.748, 4.764, 23.891], [1.43, 1.054, 15.822], [6.594, 5.514, 16.878], [7.269, 3.227, 20.359], [8.988, 4.811, 21.937], [5.165, 7.851, 18.272], [8.996, 7.532, 22.129], [8.997, 0.81, 23.515], [5.496, 10.059, 21.932], [0.778, 6.059, 19.462], [6.449, 5.052, 12.483], [5.533, 9.498, 19.537], [10.426, 8.422, 20.216], [1.998, 6.059, 23.518], [3.537, 5.948, 19.38], [2.021, 6.767, 13.323], [8.986, 10.06, 21.931], [3.505, 3.108, 20.365], [7.245, 4.767, 23.899], [5.496, 4.811, 21.936], [5.499, 0.809, 23.517], [10.318, 1.004, 20.098], [5.394, 2.553, 19.827], [6.315, 10.007, 17.526], [3.747, 1.955, 23.943], [0.248, 3.395, 22.417], [7.785, 0.934, 17.238], [2.089, 4.538, 19.322], [1.995, 4.806, 21.935], [7.121, 6.185, 19.853], [3.749, 8.644, 22.414], [1.998, 2.28, 22.126], [5.498, 7.532, 22.132], [1.995, 10.055, 21.93], [6.038, 5.921, 15.015], [9.111, 2.744, 19.6], [0.245, 10.014, 23.883], [0.248, 7.207, 23.943], [1.976, 2.386, 18.411], [2.022, 3.657, 14.744], [0.248, 8.644, 22.413], [9.2, 2.428, 17.59], [7.248, 3.4, 22.42], [9.11, 9.907, 19.799], [7.249, 7.208, 23.946], [3.748, 3.396, 22.417], [0.502, 3.336, 20.303], [1.004, 9.895, 16.842], [0.249, 1.955, 23.942], [8.996, 6.061, 23.52], [5.5, 2.282, 22.131], [7.759, 0.994, 19.298], [9.119, 6.432, 19.684], [5.499, 6.06, 23.521], [8.998, 2.284, 22.129], [0.246, 4.765, 23.888], [9.397, 10.012, 17.718], [2.462, 2.707, 16.476], [5.256, 3.888, 18.474], [1.998, 7.529, 22.128], [4.676, 0.792, 19.354], [7.247, 8.649, 22.417], [4.259, 6.647, 15.561], [2.5, 8.555, 16.908], [2.039, 5.908, 15.306], [2.171, 4.627, 17.251], [5.482, 3.151, 12.541], [8.085, 10.464, 15.476], [8.553, 8.509, 16.336], [9.086, 4.648, 18.794], [6.798, 7.818, 15.383], [6.036, 1.62, 14.221], [10.392, 8.628, 15.725], [9.452, 1.84, 13.58], [6.921, 2.63, 16.436], [1.04, 2.293, 13.358], [4.78, 8.627, 16.356], [2.173, 7.853, 19.317], [7.918, 0.737, 13.562], [4.298, 2.005, 16.249], [7.366, 8.925, 20.255], [8.558, 4.426, 16.689], [5.254, 3.969, 14.731]]}, "structure_after_r2SCAN": {"cell_angstrom": [10.5, 10.5, 29.0], "elements": "O Si O O O O O O O O O O O Si Si Si O O Si Si O O O O Si Si O Si Si O Si O Si O O O O Si O Si Si O O O Si O O O O O Si O O O O O O O Si O Si O Si O O Si Si Si Si O O O Hf O O Hf Hf O O O O O O O O O O O O Hf O O O Hf O Hf O O O O O O Hf O Hf O O Hf Hf Hf O O Hf O O O Hf Hf O O O O Hf O Hf Hf O Hf O Hf O Hf O O Hf Hf O O O Hf O O O Hf O O Sm O Sm O Zr O O O O O O Sm Sm Sm Zr O O Sm O", "tags": "011001110001000011001101111100011001001110000010100101100001111000110011111211222221112122211112112122211122112122221122112121221122211222111212111111111111111111111", "positions_angstrom": [[9.02, 7.674, 5.936], [8.342, 8.126, 11.986], [3.018, 7.08, 10.65], [6.569, 7.898, 8.546], [5.704, 0.952, 7.587], [3.296, 9.023, 12.354], [6.739, 7.816, 12.037], [2.587, 1.928, 9.318], [7.184, 9.766, 5.998], [5.627, 4.313, 5.37], [6.888, 3.154, 7.254], [1.231, 3.409, 11.11], [9.786, 10.264, 5.895], [10.114, 6.482, 6.274], [3.222, 9.884, 6.216], [6.782, 3.162, 5.626], [9.138, 7.0, 12.836], [10.162, 4.671, 12.6], [4.653, 4.762, 6.635], [9.652, 3.538, 5.91], [5.636, 6.109, 10.232], [0.765, 6.012, 10.44], [3.261, 10.345, 7.768], [5.856, 2.286, 9.649], [5.851, 6.492, 11.784], [2.173, 6.198, 9.62], [2.166, 10.023, 10.174], [9.45, 5.664, 13.72], [9.175, 4.836, 8.532], [6.327, 1.685, 5.136], [5.993, 0.391, 6.063], [6.99, 10.201, 9.748], [3.152, 10.367, 11.469], [0.166, 2.249, 5.769], [3.303, 5.57, 6.211], [10.337, 5.755, 15.075], [5.41, 5.811, 7.601], [2.508, 6.942, 6.628], [4.639, 0.254, 10.865], [5.756, 2.526, 15.432], [7.717, 8.864, 9.213], [2.224, 7.022, 8.22], [3.272, 8.268, 6.135], [9.987, 6.098, 7.866], [8.67, 9.215, 6.426], [1.891, 0.118, 5.594], [8.596, 8.116, 10.365], [4.352, 3.371, 7.472], [6.892, 1.394, 11.729], [10.084, 5.055, 5.463], [0.534, 0.724, 6.298], [9.538, 4.234, 9.986], [1.067, 7.062, 5.916], [2.562, 1.019, 12.38], [8.118, 5.021, 14.392], [8.748, 9.251, 8.048], [8.274, 3.358, 5.054], [9.363, 3.619, 7.493], [5.638, 2.512, 8.06], [3.807, 3.395, 11.288], [6.09, 0.824, 10.45], [4.517, 6.75, 12.636], [0.157, 4.652, 11.059], [4.597, 10.316, 5.496], [0.81, 0.624, 7.927], [6.348, 6.304, 8.801], [2.648, 3.281, 10.215], [3.08, 7.416, 12.243], [2.168, 0.381, 8.817], [7.698, 5.417, 8.796], [8.636, 9.575, 12.566], [2.634, 4.659, 9.306], [5.763, 5.877, 18.58], [1.968, 10.26, 18.541], [9.104, 7.257, 17.752], [2.264, 0.835, 23.332], [2.048, 1.344, 19.811], [4.121, 8.855, 20.182], [4.013, 7.234, 23.764], [4.012, 10.041, 23.705], [7.511, 10.043, 23.712], [7.514, 1.984, 23.763], [4.013, 4.791, 23.71], [1.581, 1.169, 15.639], [6.759, 5.569, 16.742], [7.508, 3.234, 20.181], [9.253, 4.838, 21.756], [5.279, 7.881, 18.099], [9.262, 7.559, 21.949], [9.262, 0.837, 23.335], [5.762, 10.086, 21.751], [0.997, 6.074, 19.324], [6.462, 5.244, 12.573], [5.861, 9.44, 19.364], [10.695, 8.462, 20.044], [2.263, 6.086, 23.337], [3.788, 5.935, 19.308], [1.996, 6.846, 13.232], [9.252, 10.086, 21.751], [3.759, 2.978, 20.175], [7.511, 4.794, 23.718], [5.762, 4.838, 21.756], [5.764, 0.836, 23.336], [10.591, 1.025, 19.955], [5.674, 2.525, 19.617], [6.96, 9.711, 17.37], [4.013, 1.982, 23.762], [0.514, 3.422, 22.237], [8.112, 0.976, 17.088], [2.307, 4.578, 19.203], [2.261, 4.833, 21.754], [7.324, 6.224, 19.663], [4.015, 8.671, 22.234], [2.264, 2.307, 21.945], [5.763, 7.559, 21.951], [2.26, 10.082, 21.75], [6.201, 5.898, 14.856], [9.368, 2.766, 19.472], [0.511, 10.041, 23.702], [0.514, 7.234, 23.762], [2.138, 2.483, 18.238], [2.136, 3.799, 14.673], [0.514, 8.671, 22.233], [9.481, 2.465, 17.45], [7.513, 3.427, 22.24], [9.388, 9.945, 19.628], [7.514, 7.235, 23.765], [4.014, 3.422, 22.236], [0.767, 3.353, 20.155], [1.178, 9.966, 16.632], [0.515, 1.982, 23.762], [9.262, 6.088, 23.34], [5.765, 2.309, 21.951], [8.055, 1.014, 19.135], [9.341, 6.475, 19.582], [5.764, 6.087, 23.341], [9.263, 2.31, 21.949], [0.512, 4.792, 23.708], [9.745, 10.077, 17.567], [2.647, 2.838, 16.328], [5.464, 3.903, 18.326], [2.263, 7.556, 21.947], [5.192, 0.747, 18.934], [7.513, 8.676, 22.237], [4.469, 6.724, 15.405], [2.593, 8.474, 16.646], [2.094, 6.31, 15.387], [2.405, 4.745, 17.152], [5.588, 3.194, 12.447], [8.339, 10.506, 15.323], [8.683, 8.534, 16.244], [9.338, 4.673, 18.764], [7.04, 7.792, 15.173], [6.154, 1.574, 14.162], [10.548, 8.674, 15.575], [9.449, 1.968, 13.468], [7.075, 2.581, 16.379], [1.128, 2.342, 13.366], [5.044, 8.731, 16.117], [2.431, 7.915, 19.117], [8.03, 0.741, 13.451], [4.431, 1.97, 16.15], [7.682, 8.896, 20.097], [8.815, 4.545, 16.593], [5.409, 3.944, 14.705]]}, "notes_on_the_results": {"known_limit": "Where our DFT code holds a lanthanide's 4f shell in the core, it uses pslibrary's PAW files with an added f projector. That projector was set by agreement with VASP, so a repeat in VASP isn't wholly independent. "}, "run_times": ["melt and quench of 2 cells with the learned potential PET-MAD, 64 runs (165 atoms): 2,221 to 6,675 s each on 4 vCPUs (AMD EPYC, Intel Xeon).", "r²SCAN relaxation in our DFT code, 128 runs (165 atoms): 161 to 1,222 s each on 16 vCPUs (AMD EPYC, Intel Xeon).", "HSE06 single point in our DFT code, 4 runs (165 atoms): 526 to 1,057 s each on 16 vCPUs (AMD EPYC, Intel Xeon)."]}